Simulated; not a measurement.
{"formula": "La2MgTiO6", "space_group": "P2_1/c", "property": "point defect", "of": {"defect": "Mg on La's site"}, "method": {"name": "HSE06 supercell at one k-point, with the atoms held where r²SCAN left them after a search in PBEsol, and corrected for its size", "program": "VASP 6.6.1, with our DFT code for the band gap and the permittivities, and pydefect 0.10.1 for the correction", "known_error": "This sort of defect wasn't checked systematically, but donors' levels deeper than 0.1 eV were 0.3 eV from measured ones on average, and anion vacancies' 0.5 eV."}, "notes": ["Charges from +1 to −1 were calculated, in a supercell of 80 atoms whose images lie 11.1 Å apart. There, at one mean-value k-point, away from Γ, VASP relaxed ten defect structures with PBEsol, and then, with r²SCAN, the best at each charge that the defect held. A relaxation stops, often at its first step in the second functional, once it is predicted to gain under 4 meV more in the first or 8 meV in the second, and that gain is counted. One that runs out of steps may have up to 50 meV left. The size correction (after Kumagai and Oba) uses a static permittivity of 30 to 33 by axis.", "This Mg has no valence electron left to give once the defect's charge is −1, so at +1 the further holes are on the host's atoms. Only the nearest neighbours are listed, so longer bonds may be left out.", "In such a compound of Ti, HSE06's gap may be too wide as well as too narrow, and the levels' depths err with it.", "The remaining notes are on the crystal's structure and ground state.", "In a wide-gap oxide of Ti, V, Nb, Ta, Mo or W, the gap in r²SCAN is typically 0 to 15% below the measured edge of absorption, by our tests."], "caution": "Some of these results are doubtful; see the notes after them.", "structure": {"cell": {"a": 5.559, "b": 5.587, "c": 9.624, "beta": 125.19}, "sites": [["La", "4e", 0.2562, 0.032, 0.7495], ["Mg", "2a", 0, 0, 0], ["Ti", "2d", 0.5, 0, 0.5], ["O", "4e", 0.1795, 0.0172, 0.257], ["O", "4e", 0.2635, 0.7087, 0.0404], ["O", "4e", 0.3341, 0.2212, 0.0421]], "relaxed_in": "r²SCAN", "starting_structure": "a measured one from the Crystallography Open Database"}, "values": {"host_band_gap_eV": 4.94, "stable_charges": null, "transition_levels": [{"charges": "+1/-1", "above_valence_band_eV": null, "below_conduction_band_eV": null}]}, "ground_state": {"method": "r²SCAN", "program": "our DFT code", "energy_above_hull_meV_per_atom": 0, "magnetic_order": "none"}, "notes_on_the_results": {"notes": ["VASP then ran HSE06 on two of the defect's structures and on the perfect cell, with the atoms held. Those are the states that were stable in r²SCAN or might become so, and the hybrid hasn't tested any other charge. The valence-band top is the perfect cell's highest level, moved by r²SCAN's step from its k-point to the true top, and the gap of 4.9 eV is HSE06's by our DFT code.", "As the Fermi level rises through the gap, the defect's charge seems to go from +1 to −1. (+1/−1) isn't settled: at a charge of 0, not every starting structure settled in the search for a distortion that traps its hole. Whatever that state's energy, the charges +1 and −1 cross 0.99 eV above the valence-band top and 3.95 eV below the conduction-band bottom, so the acceptor level is at least that deep. The charge of +1 may not be stable at all, since the state at a charge of 0 may lie lower.", "Counting from the valence-band top, the study from r²SCAN's energies, in the same gap, has (+1/−1) unsettled at 0.90 eV.", "At a charge of −1, it has 5 O at 2.05 to 2.95 Å, where La had 8 O at 2.40 to 2.80 Å (of which 3 O are now 3.01 to 3.15 Å away), and lies 0.3 Å off the site. At a charge of +1, it has 7 O at 2.10 to 2.90 Å, where La had 8 O at 2.40 to 2.80 Å (of which 2 O are now 3.06 to 3.23 Å away), and lies 0.6 Å off the site, and one O atom has moved 1.3 Å off its site, and two O have formed a bond of 1.50 Å.", "Not every starting structure settled in the search for a distortion that traps a hole at a charge of −1, so a lower state at a charge of 0 may have been missed."]}, "run_times": {"this_property": ["Our DFT code, r²SCAN single point (20 atoms, 36 k-points): 18 s on 4 vCPUs (AMD EPYC).", "Our DFT code, HSE06 single point with band energies (20 atoms, 24 k-points, bands at 3 k-points): 62 s on 16 vCPUs (AMD EPYC).", "Our DFT code, r²SCAN single point with band energies (20 atoms, 72 k-points, bands at 4 k-points): 31 s on 4 vCPUs (AMD EPYC).", "Our DFT code, r²SCAN DFPT Γ-point phonons, permittivity and Born charges with their ground state (20 atoms, 36 k-points, further k-points of its own for the field's response): 52 s on 16 vCPUs (AMD EPYC).", "pydefect, finite-size charge corrections, 21 runs: 2 to 4 s each on 4 vCPUs (AMD EPYC), summing to 64 s.", "Its runs, timed or not, include those on the perfect crystal, and the semilocal search for the defect's structures."]}}